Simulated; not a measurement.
{"formula": "InPO4", "space_group": "Cmcm", "property": "vacancy", "of": {"defect": "P vacancy", "charge": 0}, "method": {"name": "r²SCAN supercell, relaxed in a fixed cell", "program": "dft", "known_error": "In 25 pure metals the vacancy's energy was 0.3 eV from the measured one on average and up to 1.1 eV off, and five vacancies other than O's in compounds with a gap were 0.2 to 1.1 eV too low; no alloy or metallic compound was checked, and of magnetic compounds only two oxides, whose O vacancies were 0.3 and 0.9 eV too high."}, "notes": ["It is in a supercell of 96 atoms that repeats every 10.7 Å.", "In the compound the chemical potential of P is at most its element's, and wherever it is lower, the vacancy costs less by as much.", "Only the neutral defect was calculated, though in a crystal with a gap a charged one may cost less.", "The remaining notes are on the crystal's structure and ground state.", "The gap in r²SCAN is typically 20 to 30% too narrow, by our tests."], "structure": {"cell": {"a": 5.334, "b": 8.029, "c": 6.813}, "sites": [["In", "4a", 0, 0, 0], ["P", "4c", 0, 0.3528, 0.25], ["O", "8f", 0, 0.2537, 0.0609], ["O", "8g", 0.239, 0.4666, 0.25]], "relaxed_in": "r²SCAN", "starting_structure": "a measured one from the Crystallography Open Database"}, "values": {"formation_energy_with_its_atom_put_in_its_element_eV": 12.98, "the_same_with_no_atom_moved_eV": 16.36, "element_as": "black P (space group Cmce; measured enthalpies usually start from red P or else from white P, which lies higher)", "change_of_net_moment_muB": 1.0}, "ground_state": {"method": "r²SCAN", "program": "dft", "energy_above_hull_meV_per_atom": 0, "magnetic_order": "none"}, "notes_on_the_results": {"notes": ["Relaxing moves the nearest atoms: 4 O by between 0.97 Å inwards and 0.21 Å outwards. That counts only the distance from the site, and the whole move is up to 1.49 Å. The distances that shorten by 0.4 Å or more, to under 3.6 Å, are 2 O–O from 2.53 to 1.37 Å, 1 In–O from 3.62 to 3.01 Å, 1 In–O from 4.47 to 3.14 Å and 1 O–O from 4.33 to 3.11 Å.", "The crystal's gap in r²SCAN is 3.31 eV, and the vacancy leaves 3.0 electrons in it, about 0.7 eV above the valence band, and 1.0 electrons in it, about 1.2 eV above the valence band, and 1.0 empty states in it, about 2.1 eV above the valence band. Further filled levels lie up to about 0.2 eV above the valence band.", "A learned potential (PET-OMat) gave DFT its first guess. It also pushed the atoms around this vacancy to look for other minima, and the lowest that it reached in that way led DFT to the form that counts. Such a search can miss a still lower one. Seven further starting structures for DFT had a new bond or two between the vacancy's anions, or one anion moved into the empty site. Those gave no clearly lower form. Also relaxed: the same site from the undistorted crystal, 0.38 eV higher (its largest move is O's 0.64 Å, its shortest new contact is O–O at 1.32 Å and its highest filled level lies about 0.8 eV above the valence band); the same site from a starting structure with bonded anions, 0.46 eV higher (its largest move is O's 1.41 Å, its shortest new contact is O–O at 1.42 Å and its highest filled level lies about 0.5 eV above the valence band); the same site from a starting structure with an anion in the empty site, 0.57 eV higher (its largest move is O's 1.45 Å, its shortest new contact is O–O at 1.36 Å and its highest filled level lies about 1.2 eV above the valence band); the same site from a starting structure with bonded anions, 1.16 eV higher; the same site from a starting structure with bonded anions, 1.26 eV higher."]}, "run_times": {"this_property": ["The learned potential PET-OMat, relaxations of a supercell with a vacancy (95 atoms, 1 defect position): 3.8 min on 16 vCPUs (AMD EPYC).", "r²SCAN relaxation in a fixed cell, 19 runs (8 k-points): from 36 s (96 atoms, 5 steps) to 1.9 min (95 atoms, spin-polarised, 10 steps) on 16 vCPUs (AMD EPYC), summing to 20 min.", "r²SCAN single point, 20 runs (95 atoms, spin-polarised): from 24 s to 88 s (both of those: 8 k-points) on 16 vCPUs (AMD EPYC), summing to 16 min.", "r²SCAN single point, 2 runs (12 atoms): 7 s (64 k-points) and 8 s (128 k-points) on 4 vCPUs (AMD EPYC).", "Together these used 11 vCPU-hours.", "Its runs, timed or not, include those on the perfect crystal, but not any shared ones behind its element's energy."]}}